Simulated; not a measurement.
{"formula": "HgCdS2", "space_group": "Pna2_1", "property": "point defect", "of": {"defect": "interstitial H"}, "method": {"name": "r²SCAN+rVV10 supercell at one k-point, searched from several starting structures in PBEsol, corrected for its size, and set against HSE06's band edges", "program": "VASP 6.6.1, with our DFT code for the band edges and the permittivity, and pydefect 0.10.1 for the correction", "known_error": "Hydrogen's levels were 0.07 eV from measured ones on average in eight semiconductors; formation energies were 0.5 eV off for Schottky and Frenkel pairs, nearly all in halides, and a like calculation of neutral oxygen vacancies was 0.8 eV off."}, "notes": ["Charges from +1 to −1 were calculated, in a supercell of 48 atoms whose images lie 9.9 Å apart. There, at one mean-value k-point, away from Γ, VASP relaxed twelve defect structures with PBEsol, and then, with r²SCAN+rVV10, the best at each charge that the defect held. A relaxation stops, often at its first step in the second functional, once it is predicted to gain under 4 meV more in the first or 8 meV in the second, and that gain is counted. One that runs out of steps may have up to 50 meV left. The size correction (after Kumagai and Oba) uses a static permittivity of 12.5 to 13.8 by axis.", "H₂ is taken as no richer than at 1000 K and 1 bar, and all else is at 0 K. Steam and hydrogen's other gaseous compounds are counted only as solids at 0 K, so in a crystal that hydrogen reduces easily the true formation energy is higher.", "Only its likeliest places were calculated, so a lower one may have been missed. Only the nearest neighbours are listed, so longer bonds may be left out.", "The remaining notes are on the crystal's structure and ground state.", "Without spin–orbit coupling, a narrow gap in r²SCAN+rVV10 of a compound of Sb, Te, Hg or Tl can be too wide as well as too narrow."], "caution": "Some of these results are doubtful; see the notes after them.", "structure": {"cell": {"a": 7.2, "b": 8.304, "c": 6.777}, "sites": [["Hg", "4a", 0.0834, 0.1245, 0], ["Cd", "4a", 0.0838, 0.6245, 0.0002], ["S", "4a", 0.0821, 0.6237, 0.6261], ["S", "4a", 0.0844, 0.1269, 0.6224]], "relaxed_in": "r²SCAN+rVV10", "starting_structure": "a calculated one from the Alexandria database"}, "values": {"host_band_gap_eV": 1.32, "stable_charges": [1, 0], "transition_levels": [{"charges": "+1/0", "above_valence_band_eV": 1.31, "below_conduction_band_eV": 0.01, "kind": "shallow donor"}], "formation_energy_with_fermi_level_at_valence_band_top_eV": {"+1": 0.04, "0": 1.36}, "formation_energy_with_fermi_level_in_mid_gap_eV": 0.7, "growth_for_these_energies": {"favours_the_defect": "most", "chemical_potentials_from_elements_at_0_K_eV": {"H": -0.71}, "in_equilibrium_with": ["H₂ gas at 1000 K and 1 bar"]}}, "ground_state": {"method": "r²SCAN+rVV10", "program": "our DFT code", "energy_above_hull_meV_per_atom": 25, "magnetic_order": "none"}, "notes_on_the_results": {"notes": ["Aligned by the mean electrostatic potential, HSE06's valence-band top lies 0.35 eV below r²SCAN+rVV10's, and its conduction-band bottom 0.29 eV above r²SCAN+rVV10's, whose gap is 0.69 eV with the supercell's settings. These values leave out spin–orbit coupling, which narrows the ground state's gap by 0.03 eV. Unless it is said below, a deep level stays put while those edges move, so its depth changes by that edge's shift.", "The level (+1/0) is shallow: no deeper state of its electron was found by a search that began in PBEsol, and a hydrogen-like model with a calculated band mass of 0.11 free-electron masses binds it by under 0.01 eV.", "At a charge of +1, it has 1 S at 1.34 Å.", "With the Fermi level at the valence-band top, the formation energy is 3.75 eV at a charge of −1. By these runs that charge is never stable, and in a larger cell the defect may not keep it."]}, "run_times": {"this_property": ["Our DFT code, r²SCAN single point, 2 runs (16 atoms): 27 s (36 k-points) and 38 s (96 k-points) on 4 vCPUs (AMD EPYC).", "Our DFT code, r²SCAN single point with band energies (16 atoms, 72 k-points, bands at 93 k-points): 34 s on 16 vCPUs (AMD EPYC).", "Our DFT code, r²SCAN single point with band energies (16 atoms, 72 k-points, bands at 4 k-points): 43 s on 4 vCPUs (AMD EPYC).", "Our DFT code, HSE06 single point (16 atoms, 54 k-points): 2.0 min on 32 vCPUs (AMD EPYC).", "Our DFT code, r²SCAN single point with band energies (16 atoms, 54 k-points, bands at 4 k-points): 18 s on 4 vCPUs (AMD EPYC).", "Our DFT code, r²SCAN DFPT Γ-point phonons, permittivity and Born charges with their ground state (16 atoms, 96 k-points, further k-points of its own for the field's response): 5.4 min on 16 vCPUs (AMD EPYC).", "pydefect, finite-size charge corrections, 13 runs: 1 to 3 s each on 4 vCPUs (AMD EPYC), summing to 26 s.", "Its runs, timed or not, include those on the perfect crystal, and any on an element, but not those behind its hull of competing phases."]}}